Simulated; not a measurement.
{"formula": "Ba4PdP2", "space_group": "I-42d", "property": "phonon spectrum", "method": {"name": "harmonic phonons by finite displacements in r²SCAN+rVV10", "program": "The DFT code for the forces and phonopy 4.13 for the interpolation, with our own scripts for the force constants and sums", "known_error": "In our tests of r²SCAN on insulators without moments, the highest optical frequency at Γ, without any longitudinal shift, was typically 1.3% from the measured one (91 crystals) and the entropy at 298 K 1.2% (62), with nine in ten within about 6 and 4%, but one soft polar mode was 30% too low."}, "notes": ["The force constants are from frozen waves at 4 distinct wavevectors, on a superlattice that is at least 16 Å across.", "The LO–TO splitting is from Born charges and ε∞ found by perturbation theory with r²SCAN.", "The optical frequencies at Γ are without the shift of the longitudinal modes.", "The sums over the modes are given whether or not the crystal survives to each temperature, and leave out anharmonicity and thermal expansion.", "An instability between the calculated wavevectors could be missed, as could a weak one to a uniform strain.", "The Debye temperature is that of a Debye spectrum with the same mean frequency, and can lie far from the usual one, which rests on the sound waves.", "The dispersion's lines are in the reciprocal axes of the conventional cell, and run from Γ up to the wave that doubles the primitive cell. A point with * is interpolated, which is least sure for the lowest branches, and can make a real mode imaginary. At ζ = 0 the longitudinal modes have their shift for that direction.", "Wavevectors q are in the reciprocal axes of the conventional cell."], "caution": "The crystal's structure or ground state is in some doubt; see the notes after the results.", "structure": {"cell": {"a": 9.713, "c": 9.706}, "sites": [["Ba", "16e", 0.0712, 0.1804, 0.3112], ["Pd", "4a", 0, 0, 0], ["P", "8d", 0.3744, 0.25, 0.125]], "relaxed_in": "r²SCAN+rVV10", "starting_structure": "a calculated one from the Alexandria database"}, "values": {"has_imaginary_modes": false, "highest_frequency_cm-1": 251, "optical_frequencies_at_gamma_cm-1": [42, 42, 45, 50, 50, 50, 52, 54, 64, 69, 69, 72, 72, 73, 75, 75, 81, 82, 82, 85, 90, 94, 104, 114, 114, 115, 115, 131, 140, 140, 150, 186, 186, 187, 189, 193, 218, 221, 221], "highest_longitudinal_frequency_at_gamma_cm-1": 251, "frequencies_at_zone_boundary_cm-1": {"q = (1/2, 0, 1/2)": [34, 34, 46, 48, 49, 51, 53, 55, 58, 59, 62, 64, 66, 66, 69, 69, 72, 74, 78, 79, 81, 84, 88, 89, 94, 97, 99, 101, 110, 113, 135, 138, 145, 151, 183, 184, 189, 196, 215, 222, 224, 240], "q = (1/2, 1/2, 0)": [35, 35, 46, 46, 53, 53, 55, 55, 59, 59, 61, 61, 64, 64, 68, 68, 71, 71, 81, 81, 82, 82, 86, 86, 95, 95, 100, 100, 115, 115, 135, 135, 158, 158, 182, 182, 199, 199, 206, 206, 230, 230], "q = (0, 0, 1)": [36, 36, 42, 42, 48, 48, 52, 52, 54, 54, 62, 62, 62, 62, 73, 73, 73, 73, 80, 80, 87, 87, 88, 88, 102, 102, 106, 106, 107, 107, 137, 137, 151, 151, 183, 183, 202, 202, 207, 207, 226, 226]}, "dispersion_cm-1": {"(ζ, 0, 0)": {"ζ = 0": [0, 0, 0, 42, 43, 45, 50, 50, 50, 52, 54, 64, 69, 69, 72, 73, 74, 75, 78, 81, 82, 84, 85, 90, 94, 104, 114, 114, 115, 115, 131, 140, 150, 170, 186, 187, 189, 193, 217, 218, 221, 227], "ζ = 1/2*": [26, 28, 43, 46, 49, 49, 51, 53, 56, 58, 60, 61, 62, 66, 66, 70, 72, 73, 78, 82, 83, 85, 86, 93, 94, 101, 104, 107, 108, 118, 132, 137, 146, 167, 179, 185, 193, 200, 206, 215, 227, 230], "ζ = 1": [36, 36, 42, 42, 48, 48, 52, 52, 54, 54, 62, 62, 62, 62, 73, 73, 73, 73, 80, 80, 87, 87, 88, 88, 102, 102, 106, 106, 107, 107, 137, 137, 151, 151, 183, 183, 202, 202, 207, 207, 226, 226]}, "(ζ, ζ, 0)": {"ζ = 0": [0, 0, 0, 42, 43, 45, 50, 50, 50, 52, 54, 64, 69, 69, 72, 73, 74, 75, 78, 81, 82, 84, 85, 90, 94, 104, 114, 114, 115, 115, 131, 140, 150, 170, 186, 187, 189, 193, 217, 218, 221, 227], "ζ = 1/4*": [21, 26, 37, 42, 47, 50, 50, 52, 54, 56, 56, 64, 65, 66, 68, 68, 72, 75, 76, 81, 82, 84, 87, 93, 93, 101, 105, 106, 115, 117, 132, 140, 149, 166, 186, 187, 193, 194, 207, 215, 228, 228], "ζ = 1/2": [35, 35, 46, 46, 53, 53, 55, 55, 59, 59, 61, 61, 64, 64, 68, 68, 71, 71, 81, 81, 82, 82, 86, 86, 95, 95, 100, 100, 115, 115, 135, 135, 158, 158, 182, 182, 199, 199, 206, 206, 230, 230]}, "(0, 0, ζ)": {"ζ = 0": [0, 0, 0, 42, 42, 45, 50, 50, 50, 52, 59, 64, 69, 69, 72, 72, 75, 75, 75, 81, 82, 82, 85, 90, 94, 104, 114, 114, 115, 115, 131, 140, 140, 150, 186, 186, 189, 189, 218, 221, 221, 251], "ζ = 1/2*": [28, 28, 40, 40, 46, 50, 52, 55, 57, 59, 59, 65, 67, 67, 73, 73, 75, 75, 76, 77, 80, 80, 83, 93, 98, 102, 103, 106, 106, 115, 136, 141, 143, 143, 186, 186, 192, 202, 215, 215, 224, 238], "ζ = 1": [36, 36, 42, 42, 48, 48, 52, 52, 54, 54, 62, 62, 62, 62, 73, 73, 73, 73, 80, 80, 87, 87, 88, 88, 102, 102, 106, 106, 107, 107, 137, 137, 151, 151, 183, 183, 202, 202, 207, 207, 226, 226]}}, "density_of_states": {"bin_width_cm-1": 20, "percent_of_modes": [0, 4, 20, 21, 17, 9, 4, 5, 1, 9, 4, 6, 0]}, "mean_frequency_cm-1": 104, "mean_frequency_by_element_cm-1": {"Ba": 77, "Pd": 62, "P": 178}, "debye_temperature_of_the_mean_frequency_K": 199, "widest_gap_cm-1": 12, "branch_groups": [{"branches": 30, "range_cm-1": [0, 119], "kinetic_energy_percent": {"Ba": 77, "Pd": 20}}, {"branches": 4, "range_cm-1": [131, 170], "kinetic_energy_percent": {"P": 92}}, {"branches": 8, "range_cm-1": [179, 251], "kinetic_energy_percent": {"P": 94}}], "zero_point_energy_meV_per_atom": 19.3, "vibrational_free_energy_meV_per_atom": {"50 K": 18, "100 K": 10, "200 K": -21, "298 K": -64, "600 K": -238, "1000 K": -530}, "vibrational_entropy_J_per_K_mol_atoms": {"50 K": 9.3, "100 K": 21.3, "200 K": 36.7, "298 K": 46.2, "600 K": 63.4, "1000 K": 76.1}, "isochoric_heat_capacity_J_per_K_mol_atoms": {"50 K": 13.8, "100 K": 20.3, "200 K": 23.5, "298 K": 24.3, "600 K": 24.8, "1000 K": 24.9}, "isochoric_specific_heat_at_298_K_J_per_g_K": 0.237, "mean_on_site_force_constant_N_per_m": {"Ba": 55, "Pd": 26, "P": 61}, "rms_displacement_along_one_axis_at_298_K_Å": {"Ba": 0.121, "Pd": 0.15, "P": 0.116}, "rms_displacement_along_one_axis_at_0_K_Å": {"Ba": 0.043, "Pd": 0.052, "P": 0.059}, "rms_displacement_by_axis_at_298_K_Å": {"Ba": {"c": 0.116, "perpendicular to c": 0.123}, "Pd": {"c": 0.165, "perpendicular to c": 0.142}, "P": {"c": 0.11, "perpendicular to c": 0.118}}}, "ground_state": {"method": "r²SCAN+rVV10", "program": "dft", "energy_above_hull_meV_per_atom": 0, "magnetic_order": "none"}, "notes_on_the_results": {"notes": ["The zone's boundary is listed only where a wave doubles the cell. The softest mode there has 78% of its kinetic energy on Ba and 19% on Pd, and moves the atoms mostly perpendicular to c.", "The remaining notes are on the crystal's structure and ground state.", "At its size, the gap in r²SCAN+rVV10 is typically 20 to 40% too narrow, by our tests, and can be under half the real one."]}, "run_times": {"this_property": ["r²SCAN+rVV10 single point (14 atoms, 4×4×4 k-mesh): 27 s on 4 vCPUs (AMD EPYC).", "r²SCAN+rVV10 single point, 50 runs: from 17 s (14 atoms, 4×4×4 k-mesh) to 41 s (28 atoms, 32 k-points) on 16 vCPUs, summing to 24 min.", "r²SCAN DFPT permittivity and Born charges with their ground state (14 atoms, 5×5×5 k-mesh, further k-points of its own for the field's response): 73 s on 16 vCPUs (AMD EPYC).", "phonopy, phonon spectrum and thermal properties from given force constants (14 atoms): 2 s on 4 vCPUs (AMD EPYC).", "phonopy, phonon density of states from given force constants (14 atoms): 2 s on 4 vCPUs (AMD EPYC).", "phonopy, phonon dispersion from given force constants (14 atoms): 2 s on 4 vCPUs (AMD EPYC).", "Together these used 6.9 vCPU-hours."]}}